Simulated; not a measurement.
{"material": "amorphous SiO₂/largely crystalline HfO₂ with an oxide layer of 50% Dy and 50% Ti", "family": "dipole layers between amorphous silica and largely crystalline hafnia", "design": {"dopant": "Dy", "codopant": "Ti", "share": 50}, "added_cations_1e14_per_cm2": {"Dy": 3.63, "Ti": 3.63}, "method": "Learned potentials made this structure. NEP89 quenched the two films, and PET-MAD relaxed them, and then, with every mass set to 25 u, melted the middle of the stack at 5000 K, held it at 3200 K for 4.5 ps, cooled it to 1400 K in 9 ps and then to 100 K, and relaxed it. r²SCAN in our DFT code at 500 eV (PAW, Γ point, dipole correction) then relaxed it for up to 12 steps, towards 0.12 eV/Å. Atoms tagged 0 stayed where the potentials put them, and those tagged 2 moved as one body. The undoped stacks' and crystalline oxides' values were calculated beforehand in our DFT code, with the same PAW files. A threshold shift is the vacuum step of a blank, which is the same stack with a layer of HfO₂, less this stack's. The learned potential is poor for open 4f shells, so it melted Y in place of Dy, and only the DFT relaxation tells the two apart. There Dy is trivalent, with its 4f electrons held in the core, so their levels are left out of the gap.", "check_against_measurements": "This method missed its check: for six elements, differences between mean shifts were 0.32 V off, where 0.25 was allowed and predicting no change gives 0.44. That supports a large change's direction, and not its size. The other quantities are unchecked. Measured with Dy alone, in other stacks: about −0.25 V from a 1 nm cap, of which an unknown share reached the interface (Van Elshocht et al., Journal of Vacuum Science and Technology B 27, 209, 2009). Measured with Ti alone, in other stacks: about +0.25 V for 1 nm of its oxide (Maeng et al., Applied Physics Letters 96, 082905, 2010).", "limits": "There is no silicon channel, gate metal or fixed charge, and the layer was put at the interface by hand. The potentials have no explicit long-range electrostatics. PET-MAD's energies favour large dipoles more than r²SCAN's do, so it probably exaggerates differences between layers. The slab's free faces can set its gap. The melt's height is fixed by an assumed volume for each oxide, which the added thickness mostly repeats.", "note": "This is one small glass. Its step scatters from glass to glass by 0.6 to 1.2 V, depending on the layer, so only the mean of many is a prediction. A state's shares are as our DFT code divides it among the atoms, and another division would give other shares.", "caution": "Some of these results are doubtful; see the notes after them.", "zero_of_the_shifts": "The blank only adds HfO₂ to HfO₂, which should shift nothing, yet its vacuum step lies 0.26 ± 0.05 V from that of the stack with no layer, for an unknown cause. So the zero of these shifts is unsure by about that much, and those from the blank were mostly more negative than the measured ones. This layer's mean shift is negative from the blank and positive from the stack with no layer, so the calculation doesn't show which way it moves a threshold.", "threshold_shift_of_all_cells_V": {"mean": -0.219, "standard_error": 0.068, "cells": 127, "mean_from_the_stack_with_no_layer": 0.053}, "r2SCAN": {"vacuum_step_hafnia_less_silica_eV": -1.377, "slab_gap_eV": 3.155, "highest_filled_state_shares": {"O": 0.94, "Si": 0.0, "Hf": 0.04, "Ti": 0.01, "Dy": 0.01}, "lowest_empty_state_shares": {"O": 0.2, "Si": 0.0, "Hf": 0.05, "Ti": 0.74, "Dy": 0.0}, "threshold_shift_V": -0.084, "largest_force_left_eV_per_angstrom": 0.053, "dopants": {"Dy": {"effective_coordination_number": 5.41, "oxygen_bond_angstrom": 2.266, "share_of_its_oxygens_on_Si": 0.48, "share_of_its_oxygens_on_Hf": 0.67}, "Ti": {"effective_coordination_number": 4.11, "oxygen_bond_angstrom": 1.866, "share_of_its_oxygens_on_Si": 0.12, "share_of_its_oxygens_on_Hf": 0.75}}, "Si_O_Si_bridges": 42, "oxygens_on_one_Si": 12, "O_O_bonds": 0}, "structure_from_the_learned_potentials": {"cell_angstrom": [10.5, 10.5, 29.0], "elements": "O Si O O O O O O O O O O O Si Si Si O O Si Si O O O O Si Si O Si Si O Si O Si O O O O Si O Si Si O O O Si O O O O O Si O O O O O O O Si O Si O Si O O Si Si Si Si O O O Hf O O Hf Hf O O O O O O O O O O O O Hf O O O Hf O Hf O O O O O O Hf O Hf O O Hf Hf Hf O O Hf O O O Hf Hf O O O O Hf O Hf Hf O Hf O Hf O Hf O O Hf Hf O O O Hf O O O Hf O Ti Dy Ti O Dy O O Dy O O O Dy Ti O O O O O O Ti O", "tags": "0110011100010000110011011111000110010011100000101001011000011110001100111112112222211121222111121121222111221121222211221121212211222112221112121111111111111111111111", "positions_angstrom": [[9.02, 7.674, 6.023], [8.077, 7.837, 12.072], [4.61, 5.56, 12.667], [6.569, 7.898, 8.633], [5.704, 0.952, 7.675], [3.368, 5.185, 15.556], [7.236, 6.459, 12.299], [2.474, 10.081, 10.236], [7.184, 9.766, 6.085], [5.627, 4.313, 5.457], [6.888, 3.154, 7.342], [1.92, 2.207, 9.536], [9.786, 10.264, 5.983], [10.114, 6.482, 6.361], [3.222, 9.884, 6.303], [6.782, 3.162, 5.714], [1.162, 6.06, 14.237], [6.71, 3.513, 19.686], [4.653, 4.762, 6.723], [9.652, 3.538, 5.998], [5.678, 5.919, 10.299], [0.717, 7.447, 10.5], [3.261, 10.345, 7.855], [5.921, 2.632, 9.721], [5.963, 5.486, 11.843], [2.05, 6.703, 9.879], [3.295, 7.517, 10.582], [0.402, 8.628, 11.627], [9.175, 4.836, 8.62], [6.327, 1.685, 5.223], [5.993, 0.391, 6.151], [6.81, 10.026, 10.084], [3.15, 8.987, 11.272], [0.166, 2.249, 5.856], [3.303, 5.57, 6.298], [1.142, 3.279, 11.803], [5.41, 5.811, 7.689], [2.508, 6.942, 6.715], [4.616, 9.545, 11.688], [6.838, 2.497, 11.066], [7.677, 8.87, 9.315], [2.224, 7.022, 8.308], [3.272, 8.268, 6.223], [9.987, 6.098, 7.953], [8.67, 9.215, 6.514], [1.891, 0.118, 5.682], [8.397, 7.988, 10.474], [4.352, 3.371, 7.559], [6.189, 1.224, 11.951], [10.084, 5.055, 5.551], [0.534, 0.724, 6.385], [10.226, 4.228, 9.772], [1.067, 7.062, 6.004], [1.911, 8.797, 12.348], [6.444, 3.855, 11.96], [8.748, 9.251, 8.135], [8.274, 3.358, 5.142], [9.363, 3.619, 7.581], [5.638, 2.512, 8.148], [3.782, 2.853, 13.619], [6.163, 10.102, 11.605], [3.572, 6.215, 19.823], [1.231, 3.606, 10.206], [4.597, 10.316, 5.583], [0.81, 0.624, 8.015], [6.348, 6.304, 8.889], [2.842, 2.273, 14.82], [4.834, 5.279, 16.26], [2.168, 0.381, 8.905], [7.698, 5.417, 8.884], [7.15, 9.128, 12.489], [2.135, 5.076, 10.198], [0.212, 7.424, 18.321], [1.657, 3.394, 14.86], [7.12, 8.92, 20.288], [1.929, 0.768, 23.426], [1.748, 10.099, 19.756], [1.821, 3.718, 17.869], [3.678, 7.167, 23.857], [3.678, 9.974, 23.798], [7.176, 9.976, 23.806], [7.18, 1.917, 23.856], [3.678, 4.725, 23.803], [7.483, 0.767, 19.537], [0.247, 6.104, 19.711], [6.224, 6.669, 19.127], [8.918, 4.771, 21.85], [2.329, 1.278, 18.858], [8.927, 7.493, 22.042], [8.927, 0.771, 23.428], [5.427, 10.019, 21.844], [10.463, 6.676, 16.426], [7.794, 5.833, 17.028], [5.596, 10.191, 19.764], [1.598, 8.934, 18.109], [1.928, 6.019, 23.43], [8.016, 3.332, 14.622], [8.86, 8.417, 18.224], [8.917, 10.02, 21.844], [5.542, 9.103, 18.161], [7.176, 4.727, 23.811], [5.427, 4.771, 21.849], [5.429, 0.77, 23.429], [5.472, 0.654, 14.53], [5.309, 5.114, 19.725], [3.668, 9.279, 20.051], [3.678, 1.915, 23.856], [0.179, 3.356, 22.33], [0.395, 2.279, 18.548], [1.884, 5.016, 19.672], [1.926, 4.767, 21.847], [0.445, 1.093, 16.723], [3.68, 8.605, 22.327], [1.929, 2.24, 22.038], [5.428, 7.492, 22.044], [1.926, 10.016, 21.843], [1.33, 5.021, 16.165], [9.15, 2.087, 15.775], [0.176, 9.975, 23.795], [0.179, 7.167, 23.856], [5.23, 1.307, 18.464], [0.167, 8.73, 20.211], [0.179, 8.604, 22.326], [3.476, 9.778, 16.465], [7.178, 3.36, 22.333], [8.897, 9.769, 19.762], [7.18, 7.169, 23.858], [3.679, 3.356, 22.33], [0.52, 3.424, 20.167], [5.57, 10.457, 16.28], [0.18, 1.916, 23.855], [8.927, 6.021, 23.433], [5.43, 2.243, 22.044], [7.133, 1.556, 16.603], [6.988, 7.598, 17.473], [5.429, 6.02, 23.434], [8.928, 2.244, 22.042], [0.177, 4.725, 23.801], [9.571, 1.191, 14.133], [3.703, 2.628, 18.185], [3.663, 3.564, 20.064], [1.928, 7.49, 22.04], [10.425, 0.65, 19.627], [7.178, 8.61, 22.33], [2.188, 0.813, 14.552], [8.22, 5.024, 15.497], [5.952, 2.663, 14.149], [10.418, 7.294, 14.67], [5.097, 6.823, 16.696], [10.117, 1.544, 12.147], [8.397, 2.264, 11.026], [4.776, 4.414, 17.733], [2.676, 4.691, 13.129], [8.968, 2.552, 18.044], [3.73, 2.23, 16.202], [1.977, 6.252, 17.789], [3.657, 7.822, 18.115], [7.218, 2.227, 18.475], [6.026, 4.654, 15.359], [0.719, 8.926, 15.181], [6.84, 9.001, 16.032], [10.356, 10.071, 11.257], [9.692, 7.94, 12.656], [9.9, 4.074, 16.087], [1.712, 10.24, 15.952], [8.764, 6.421, 14.508]]}, "structure_after_r2SCAN": {"cell_angstrom": [10.5, 10.5, 29.0], "elements": "O Si O O O O O O O O O O O Si Si Si O O Si Si O O O O Si Si O Si Si O Si O Si O O O O Si O Si Si O O O Si O O O O O Si O O O O O O O Si O Si O Si O O Si Si Si Si O O O Hf O O Hf Hf O O O O O O O O O O O O Hf O O O Hf O Hf O O O O O O Hf O Hf O O Hf Hf Hf O O Hf O O O Hf Hf O O O O Hf O Hf Hf O Hf O Hf O Hf O O Hf Hf O O O Hf O O O Hf O Ti Dy Ti O Dy O O Dy O O O Dy Ti O O O O O O Ti O", "tags": "0110011100010000110011011111000110010011100000101001011000011110001100111112112222211121222111121121222111221121222211221121212211222112221112121111111111111111111111", "positions_angstrom": [[9.02, 7.674, 6.023], [8.029, 7.773, 12.02], [4.561, 5.427, 12.612], [6.569, 7.898, 8.633], [5.704, 0.952, 7.675], [3.262, 4.735, 15.339], [7.145, 6.441, 12.265], [2.448, 10.042, 10.219], [7.184, 9.766, 6.085], [5.627, 4.313, 5.457], [6.888, 3.154, 7.342], [1.967, 2.16, 9.486], [9.786, 10.264, 5.983], [10.114, 6.482, 6.361], [3.222, 9.884, 6.303], [6.782, 3.162, 5.714], [1.11, 5.69, 14.044], [6.548, 3.028, 19.456], [4.653, 4.762, 6.723], [9.652, 3.538, 5.998], [5.649, 5.882, 10.271], [0.696, 7.306, 10.496], [3.261, 10.345, 7.855], [5.886, 2.598, 9.722], [5.925, 5.412, 11.808], [2.056, 6.632, 9.865], [3.282, 7.462, 10.569], [0.365, 8.511, 11.584], [9.175, 4.836, 8.62], [6.327, 1.685, 5.223], [5.993, 0.391, 6.151], [6.822, 10.012, 10.093], [3.122, 8.937, 11.24], [0.166, 2.249, 5.856], [3.303, 5.57, 6.298], [1.12, 3.156, 11.72], [5.41, 5.811, 7.689], [2.508, 6.942, 6.715], [4.598, 9.495, 11.619], [6.838, 2.47, 11.041], [7.679, 8.864, 9.31], [2.224, 7.022, 8.308], [3.272, 8.268, 6.223], [9.987, 6.098, 7.953], [8.67, 9.215, 6.514], [1.891, 0.118, 5.682], [8.378, 7.926, 10.437], [4.352, 3.371, 7.559], [6.194, 1.187, 11.938], [10.084, 5.055, 5.551], [0.534, 0.724, 6.385], [10.235, 4.204, 9.749], [1.067, 7.062, 6.004], [1.867, 8.718, 12.295], [6.473, 3.822, 11.91], [8.748, 9.251, 8.135], [8.274, 3.358, 5.142], [9.363, 3.619, 7.581], [5.638, 2.512, 8.148], [3.71, 2.494, 13.393], [6.141, 10.053, 11.606], [3.422, 5.77, 19.552], [1.229, 3.545, 10.147], [4.597, 10.316, 5.583], [0.81, 0.624, 8.015], [6.348, 6.304, 8.889], [2.73, 1.885, 14.546], [4.723, 4.837, 16.046], [2.168, 0.381, 8.905], [7.698, 5.417, 8.884], [7.152, 9.084, 12.462], [2.154, 4.996, 10.154], [0.043, 6.998, 18.066], [1.543, 2.994, 14.618], [6.941, 8.474, 20.014], [1.738, 0.309, 23.154], [1.564, 9.655, 19.49], [1.674, 3.271, 17.612], [3.487, 6.708, 23.586], [3.487, 9.515, 23.526], [6.986, 9.517, 23.534], [6.989, 1.458, 23.585], [3.488, 4.266, 23.532], [7.293, 0.294, 19.202], [0.097, 5.682, 19.46], [6.127, 6.178, 18.909], [8.728, 4.312, 21.578], [2.153, 0.838, 18.604], [8.736, 7.034, 21.77], [8.737, 0.312, 23.156], [5.236, 9.56, 21.573], [10.305, 6.229, 16.185], [7.707, 5.462, 16.743], [5.412, 9.728, 19.495], [1.439, 8.485, 17.859], [1.738, 5.56, 23.159], [7.932, 2.89, 14.357], [8.705, 8.0, 17.96], [8.727, 9.561, 21.572], [5.354, 8.638, 17.903], [6.986, 4.268, 23.54], [5.237, 4.312, 21.577], [5.239, 0.311, 23.158], [5.317, 0.121, 14.236], [5.141, 4.668, 19.476], [3.482, 8.822, 19.782], [3.487, 1.456, 23.584], [-0.012, 2.897, 22.058], [0.214, 1.842, 18.279], [1.711, 4.575, 19.409], [1.735, 4.308, 21.576], [0.337, 0.682, 16.461], [3.49, 8.146, 22.055], [1.738, 1.782, 21.767], [5.238, 7.033, 21.773], [1.735, 9.557, 21.571], [1.188, 4.584, 15.926], [8.996, 1.641, 15.523], [-0.015, 9.516, 23.524], [-0.012, 6.708, 23.584], [5.044, 0.855, 18.21], [-0.016, 8.29, 19.944], [-0.012, 8.145, 22.054], [3.32, 9.355, 16.211], [6.988, 2.902, 22.061], [8.719, 9.334, 19.503], [6.989, 6.71, 23.587], [3.488, 2.897, 22.058], [0.334, 2.985, 19.888], [5.395, 9.988, 16.006], [-0.011, 1.457, 23.583], [8.736, 5.562, 23.162], [5.24, 1.784, 21.772], [6.866, 1.188, 16.263], [6.842, 7.167, 17.26], [5.239, 5.561, 23.162], [8.738, 1.785, 21.77], [-0.014, 4.266, 23.529], [9.514, 0.76, 13.92], [3.52, 2.176, 17.924], [3.488, 3.106, 19.799], [1.738, 7.031, 21.769], [10.242, 0.211, 19.34], [6.987, 8.151, 22.058], [2.07, 0.432, 14.266], [8.139, 4.584, 15.25], [5.826, 2.194, 14.096], [10.327, 6.876, 14.448], [4.957, 6.379, 16.487], [10.088, 1.401, 12.014], [8.386, 2.19, 10.937], [4.643, 3.951, 17.498], [2.696, 4.424, 12.989], [8.764, 2.027, 17.751], [3.635, 1.797, 15.923], [1.815, 5.805, 17.542], [3.468, 7.381, 17.859], [6.999, 1.784, 18.195], [5.937, 4.221, 15.176], [0.604, 8.509, 14.996], [6.71, 8.563, 15.807], [10.298, 9.926, 11.153], [9.642, 7.801, 12.606], [9.784, 3.605, 15.895], [1.583, 9.86, 15.677], [8.761, 5.869, 14.181]]}, "notes_on_the_results": {"known_limit": "Where our DFT code holds a lanthanide's 4f shell in the core, it uses pslibrary's PAW files with an added f projector. That projector was set by agreement with VASP, so a repeat in VASP isn't wholly independent. "}, "run_times": ["melt and quench of 2 cells with the learned potential PET-MAD, 64 runs (166 atoms): 2,446 to 5,198 s each on 4 vCPUs (AMD EPYC, Intel Xeon).", "r²SCAN relaxation in our DFT code, 127 runs (166 atoms): 114 to 1,018 s each on 16 vCPUs (AMD EPYC, Intel Xeon).", "HSE06 single point in our DFT code, 4 runs (166 atoms): 541 to 1,932 s each on 16 vCPUs (AMD EPYC, Intel Xeon)."]}